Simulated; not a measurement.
{"formula": "Ta5B6", "space_group": "Cmmm", "property": "lattice thermal conductivity", "of": {"temperature_K": 300}, "method": {"name": "the phonons' Boltzmann equation with three-phonon, four-phonon and isotope scattering but none by electrons, and wave-like tunnelling between branches, on forces from r²SCAN", "program": "The DFT code, phono3py 4.13 and FourPhonon 1.3, with our own scripts for the force constants", "known_error": "In our test on six metals, against the lattice's part in published calculations that have the electrons' scattering, three came within 15% and three were about 2 to 4 times too high, and four carbides and nitrides that we checked for their high values were 4 to 9 times too high."}, "notes": ["The conductivity is a mean over directions, for the perfect lattice as it is at 0 K, whether or not that survives to this temperature.", "The force constants were fitted to the forces in 126 randomly displaced supercells, without the long-range forces of Born charges, which need a gap.", "In r²SCAN the crystal has no gap, or one of under 0.1 eV. Heat that electrons carry, which is most of a good metal's, is left out, and so is their scattering of phonons. In our test, InAs, InSb and black phosphorus, whose calculated gaps are under 0.1 eV, came within 13% of their measured conductivities. Cu, TiC and θ-TaN came within 15% of the lattice's part in published calculations that have that scattering, but W was 4 times as high. Al was about 2 to 3.5 times as high as published even without it.", "The strongest bonds set the cubic forces' share, which says little of a loosely held atom.", "The carriers' medians are weighted by the heat that each mode carries, and that of the free path needn't be the product of the other two. These medians follow whichever modes still carry the heat, so more scattering can raise them.", "Branches are counted from the lowest at each wavevector.", "The phonons' mesh has 858 wavevectors, and a listed mode's share of the heat is that of all its equivalent wavevectors together. The modes nearest Γ also stand for the longer waves that the mesh misses, so their shares, and those of the lowest frequencies, depend on the mesh.", "The grains' walls are taken to scatter every phonon.", "The heat capacity and the diffusivity too are the vibrations' alone.", "The supercells' electrons are smeared by 0.2 eV, which weakens any anomaly that comes from the Fermi surface.", "Wavevectors q are in the reciprocal axes of the conventional cell.", "The values leave out spin–orbit coupling."], "values": {"conductivity_W_per_m_K": 70, "conductivity_by_axis_W_per_m_K": {"a": 91, "b": 47, "c": 71}, "isotopically_pure_conductivity_W_per_m_K": 71, "conductivity_in_100_nm_grains_W_per_m_K": 27, "lattice_thermal_diffusivity_mm2_per_s": 25, "isochoric_heat_capacity_MJ_per_m3_K": 2.8, "heat_carriers": {"median_free_path_nm": 150, "median_speed_km_per_s": 2.8, "median_lifetime_ps": 57, "percent_of_heat_capacity_that_carries_half_the_heat": 4.4}, "frequency_below_which_heat_is_carried_cm-1": {"50%": 127, "90%": 184}, "percent_of_heat_by_frequency_cm-1": {"0 to 50": 7, "50 to 75": 11, "75 to 100": 13, "100 to 125": 18, "125 to 150": 20, "150 to 175": 16, "175 to 200": 10, "200 to 225": 4, "over 225": 1}, "percent_of_heat_by_branch": {"1": 16, "2": 13, "3": 21, "4": 7, "5": 9, "6": 7, "7 to 33": 27}, "modes_that_carry_the_most_heat": [{"branch": 3, "at": "q = (0, 1/3, 1/11)", "equivalent_wavevectors": 4, "frequency_cm-1": 67, "speed_km_per_s": 6.1, "lifetime_ps": 87, "percent_of_heat": 1.6}, {"branch": 3, "at": "q = (0, 0, 1/11)", "equivalent_wavevectors": 2, "frequency_cm-1": 56, "speed_km_per_s": 5.8, "lifetime_ps": 140, "percent_of_heat": 1.4}, {"branch": 3, "at": "q = (1/13, 1/3, 1/11)", "equivalent_wavevectors": 8, "frequency_cm-1": 86, "speed_km_per_s": 5.8, "lifetime_ps": 52, "percent_of_heat": 1.4}, {"branch": 3, "at": "q = (0, 1/3, 0)", "equivalent_wavevectors": 2, "frequency_cm-1": 33, "speed_km_per_s": 6.5, "lifetime_ps": 250, "percent_of_heat": 1.4}, {"branch": 3, "at": "q = (1/13, 0, 0)", "equivalent_wavevectors": 2, "frequency_cm-1": 53, "speed_km_per_s": 6.2, "lifetime_ps": 130, "percent_of_heat": 1.4}, {"branch": 3, "at": "q = (1/13, 1/3, 0)", "equivalent_wavevectors": 4, "frequency_cm-1": 61, "speed_km_per_s": 6.2, "lifetime_ps": 80, "percent_of_heat": 1.3}, {"branch": 3, "at": "q = (1/13, 0, 1/11)", "equivalent_wavevectors": 4, "frequency_cm-1": 81, "speed_km_per_s": 6.0, "lifetime_ps": 65, "percent_of_heat": 1.0}, {"branch": 3, "at": "q = (0, 0, 2/11)", "equivalent_wavevectors": 2, "frequency_cm-1": 105, "speed_km_per_s": 4.7, "lifetime_ps": 280, "percent_of_heat": 1.0}], "heat_capacity_weighted_anharmonic_linewidth_percent_of_frequency": 0.35, "cubic_forces_at_classical_thermal_displacements_percent_of_harmonic": 10, "four_phonon_percent_of_heat_carrying_phonons_scattering": 4, "tunnelling_percent_of_conductivity": 0}, "structure": {"cell": {"a": 3.144, "b": 22.656, "c": 3.286}, "sites": [["Ta", "2a", 0, 0, 0], ["Ta", "4i", 0, 0.3857, 0], ["Ta", "4j", 0, 0.1944, 0.5], ["B", "4i", 0, 0.2733, 0], ["B", "4j", 0, 0.0825, 0.5], ["B", "4j", 0, 0.4604, 0.5]], "relaxed_in": "r²SCAN", "starting_structure": "a measured one from the Crystallography Open Database"}, "ground_state": {"method": "r²SCAN", "program": "dft", "energy_above_hull_meV_per_atom": 0, "magnetic_order": "none"}, "notes_on_the_results": {"notes": ["The conductivity would be 6% higher without four-phonon scattering, and 10% lower in the relaxation-time approximation.", "Our own correction for the longest sound waves, which phono3py's mesh samples poorly, gives 6% of the conductivity.", "A separate calculation of its harmonic spectrum, by frozen waves, found no imaginary mode at its own wavevectors."]}, "run_times": {"this_property": ["Drawing of randomly displaced supercells: 2 s on 4 vCPUs (AMD EPYC).", "r²SCAN single point, 130 runs: from 7 s (33 atoms, 48 k-points) to 74 s (44 atoms, 54 k-points) on 16 vCPUs, summing to 44 min.", "phono3py and FourPhonon, phonon Boltzmann transport with three-phonon scattering and randomly sampled four-phonon processes, after a fit of force constants to given forces (11 atoms, 858 three-phonon q-points): 4.2 min on 16 vCPUs (Intel Xeon).", "Together these used 13 vCPU-hours."]}}